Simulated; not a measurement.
{"formula": "K3AgO2", "space_group": "Ibam", "property": "spin–orbit splittings at the band edges", "method": {"name": "r²SCAN with spin–orbit coupling", "program": "dft", "known_error": "In our tests on 11 semiconductors with no atom heavier than tellurium, r²SCAN's split-off energies were typically 5% under the measured ones (in Carrier and Wei, arXiv:cond-mat/0403409), while its gaps are usually too narrow, and its spin splittings have had only one test against measurement (Sakano et al., arXiv:1205.3005)."}, "notes": ["The bands, and so the gap, were made self-consistent with spin–orbit coupling, with no atom moved.", "The crystal has an inversion, which with time reversal keeps every level twofold, so no band's spins are split.", "The remaining notes are on the crystal's structure and ground state.", "r²SCAN puts Cu's and Ag's filled d levels too high, so such a compound's gap is typically 0.8 to 1.5 eV too narrow, and can close."], "structure": {"cell": {"a": 6.033, "b": 11.895, "c": 6.807}, "sites": [["K", "4a", 0, 0, 0.25], ["K", "8g", 0, 0.2621, 0.25], ["Ag", "4d", 0.5, 0, 0], ["O", "8j", 0.2449, 0.3759, 0]], "relaxed_in": "r²SCAN", "starting_structure": "a calculated one from the Alexandria database"}, "values": {"r²SCAN_gap_without_the_coupling_eV": 2.24, "r²SCAN_gap_with_the_coupling_eV": 2.23, "valence_top_at": "Γ", "conduction_bottom_at": "Γ", "valence_spin_splitting_meV": 0, "valence_spin_splitting_coefficient_α_eV_Å": 0, "conduction_spin_splitting_meV": 0, "conduction_spin_splitting_coefficient_α_eV_Å": 0}, "ground_state": {"method": "r²SCAN", "program": "dft", "energy_above_hull_meV_per_atom": 21, "magnetic_order": "none"}, "notes_on_the_results": {"notes": ["Without the coupling, neither edge is a threefold level that lies clear of the other bands, so no split-off energy is given.", "The remaining notes are on the crystal's structure and ground state.", "The crystal lies 21 meV per atom above another structure of this formula, one from the Materials Project in space group P2_12_12_1."]}, "run_times": {"this_property": ["r²SCAN+SOC single point with band energies (12 atoms, 48 k-points, with a search for the band edges over many further k-points): 8 s on 16 vCPUs (Intel Xeon)."]}}